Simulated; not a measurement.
{"formula": "SrAg2Se2", "space_group": "R-3m", "property": "orbital make-up of the electronic states", "method": {"name": "r²SCAN, with Löwdin's projections of the states", "program": "our DFT code", "known_error": "In our tests on 61 crystals, our DFT code and VASP agreed within 0.05 eV on a centre and 1 point on a share nine times in ten, but another choice of orbitals often changes a share by 10 to 60% of itself, and typically moves a centre by 0.1 eV, or by 0.3 for an early metal's d and 0.7 for a metal's p."}, "notes": ["Our DFT code projects the states on free atoms' orbitals, made orthogonal by Löwdin's method, and our own script averages over energy, so counts and shares are approximate.", "A shell's centre is the mean energy of the middle 80% of its filled states, over all its element's atoms, and its marks are the means around their 10% and 90% points. Its count includes its share of the bonds, so a formally empty shell has one too.", "Energies are from the valence-band top, and states are counted down to −12 eV, or −17 for Se 4p. A shell may have gaps between its marks, so its centre is a mean and needn't be a level. Weight in a distant band can pull a mark far out, and the centre too.", "The shares of the highest filled and the lowest empty state are means over any states that are degenerate with them. Those within 0.3 eV can differ, since a flatter band nearby can outweigh that state.", "The empty d shell of Sr is projected on for the shares, and not for the counts.", "The d shell of Sr is wide enough to take in part of the neighbours' states, so its weight in the filled states can be too high.", "These states are calculated without spin–orbit coupling, which would split Se 4p.", "The remaining notes are on the crystal's structure and ground state.", "r²SCAN puts Cu's and Ag's filled d levels too high, so such a compound's gap is typically 0.6 to 1.1 eV too narrow, and can close."], "caution": "Some of these results are doubtful; see the notes after them.", "structure": {"cell": {"a": 4.336, "c": 22.178}, "sites": [["Ag", "6c", 0, 0, 0.2041], ["Sr", "3a", 0, 0, 0], ["Se", "6c", 0, 0, 0.4153]], "relaxed_in": "r²SCAN", "starting_structure": "a calculated one from the Alexandria database"}, "values": {"filled_shells": {"Ag 4d": {"electrons_per_atom": 9.9, "centre_eV": -3.79, "lower_mark_eV": -4.7, "upper_mark_eV": -2.3}, "Se 4p": {"electrons_per_atom": 5.1, "centre_eV": -2.4, "lower_mark_eV": -4.6, "upper_mark_eV": -0.7}}, "shares_within_0.3_eV_of_the_valence_band_top_percent": {"Se 4p": 72, "Ag 4d": 24, "Sr 4d": 2, "the rest": 2}, "shares_within_0.3_eV_of_the_conduction_band_bottom_percent": {"Se 4p": 23, "Ag 4d": 4, "Sr 4d": 1, "the rest": 72}, "shares_of_the_highest_filled_state_percent": {"Se 4p": 73, "Ag 4d": 26, "the rest": 1}, "shares_of_the_lowest_empty_state_percent": {"Se 4p": 12, "Ag 4d": 3, "Sr 4d": 1, "the rest": 84}}, "ground_state": {"method": "r²SCAN", "program": "our DFT code", "energy_above_hull_meV_per_atom": 70, "magnetic_order": "none"}, "notes_on_the_results": {"notes": ["The rest of the states lies in shells that aren't named, such as most elements' outer s, or in no orbital, as between the atoms. At the conduction-band bottom it is so large that the named shells are a poor description. Most metals' empty p shells aren't projected on, so their neighbours' counts and shares take in part of that weight.", "The remaining notes are on the crystal's structure and ground state.", "Another structure of this formula, one from OQMD in space group P-3m1, lies 69 meV per atom below the crystal."]}, "run_times": {"this_property": ["Our DFT code, r²SCAN single point with density of states, 2 runs (5 atoms, 8×8×8 k-mesh, 15×15×15 k-mesh for the density of states): 10 to 11 s each on 16 vCPUs (AMD EPYC).", "Of these, the runs added for the analysis of the shells (methods run: r²SCAN) used 2.7 vCPU-minutes.", "Of these, the runs added for the analysis of the band edges (methods run: r²SCAN) used 2.9 vCPU-minutes.", "A calculation may also rest on runs that weren't added for it."]}}